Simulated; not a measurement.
{"formula": "Mg3Bi2", "space_group": "P-3m1", "property": "relaxed structure and ground state", "method": {"name": "RPBE", "program": "dft", "in_general": "The crystal is relaxed with density functional theory in a plane-wave PAW code, using RPBE, a GGA functional, with spin. DFT starts from a learned potential's guess (PET-MAD or PET-OMat) where that lies near the starting structure, and from the starting structure too where the guess goes far. A few collinear magnetic orders are tried wherever a moment survives, and the relaxation keeps the starting symmetry unless such an order lowers it. All this is at 0 K, for perfectly ordered crystals, without zero-point energy, spin–orbit coupling, a Hubbard U or long-range dispersion forces."}, "structure": {"cell": {"a": 4.763, "c": 7.514}, "sites": [["Mg", "1a", 0, 0, 0], ["Mg", "2d", "1/3", "2/3", 0.3723], ["Bi", "2d", "1/3", "2/3", 0.7792]], "relaxed_in": "RPBE", "starting_structure": "a calculated one from the Materials Project", "before_relaxation": {"space_group": "P-3m1", "cell": {"a": 4.676, "c": 7.407}, "sites": [["Mg", "1a", 0, 0, 0], ["Mg", "2d", "1/3", "2/3", 0.37], ["Bi", "2d", "1/3", "2/3", 0.777]]}}, "values": {"volume_Å3_per_atom": 29.53, "density_g_per_cm3": 5.52, "formation_energy_eV_per_atom": -0.214, "band_gap_eV": 0.0, "magnetic_order": "none"}, "notes_on_the_results": {"notes": ["Relaxed Mg₃Bi₂: space group P-3m1, 5 atoms in the primitive cell, 29.53 Å³ per atom, 5.52 g/cm³", "Neighbours: Mg1 has 6 Bi at 3.21 Å [octahedron, angles 84 to 96°]. Mg2 has 4 Bi (3 at 2.98 and 1 at 3.06 Å) and 3 Mg at 3.35 Å. Bi has 7 Mg (3 at 2.98, 1 at 3.06 and 3 at 3.21 Å).", "Formation energy: −0.214 eV per atom, from hcp Mg (space group P6_3/mmc) and rhombohedral Bi (space group R-3m).", "Magnetism: no moments survive from a start with parallel spins.", "Band gap (RPBE): none, as the valence and conduction bands overlap, by at least 0.13 eV. The density of states at the Fermi level, averaged over about 0.1 eV, is 0.05 per eV per atom."]}, "run_times": {"this_calculation": ["RPBE single point, 4 runs (5 atoms): from 4 s (75 k-points, spin-polarised) to 12 s (288 k-points, spin-polarised, light settings) on 4 vCPUs, summing to 31 s.", "RPBE relaxation (5 atoms, 320 k-points, 6 steps): 6 s on 4 vCPUs (AMD EPYC).", "RPBE single point with band energies, 3 runs (5 atoms, 384 k-points): from 4 s (bands at 30 k-points) to 8 s (bands at 191 k-points) on 4 vCPUs (AMD EPYC), summing to 17 s.", "RPBE single point with band energies (5 atoms, 384 k-points, bands at 625 k-points): 5 s on 16 vCPUs (AMD EPYC).", "Together these used 4.9 vCPU-minutes."]}}